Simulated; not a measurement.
{"reaction": "Sc(tBu)3 → ScH(tBu)2 + Me2C=CH2", "what": "β-Hydride elimination from tBu in tris(tert-butyl)scandium, in the gas", "ligands": {"tBu": "tert-butyl"}, "about": "Each species is calculated as one uncharged molecule in vacuum, in its lowest form found, whatever its form in a real solid, liquid or vapour. Molecules are chosen to fill series, and some have never been made.", "series": ["β-Hydride elimination from tBu in M(tBu)3, in the gas", "β-Hydride elimination from X in ScX3, in the gas"], "method": {"program": "The DFT code, in Gaussian basis sets, with all electrons and scalar relativity (X2C).", "structures": "Shapes, conformers and spins were searched with the learned potential OrbMol-v2. The lowest few of each spin were then relaxed in PBE0-D3(BJ), which also gave the harmonic vibrations. That used x2c-TZVPPall on C and H, and the energies' basis on other atoms.", "energies": "Single points on those structures, each with a search for lower electronic states, in x2c-TZVPPall (quadruple zeta from K on) with added diffuse functions, and with no counterpoise correction. Open shells are unrestricted, and so is a singlet where that lowers it. Each species has the spin that is lowest in ωB97M-V, which is the main method. ωB97M(2) is a double hybrid.", "CCSD(T)": "On restricted Hartree–Fock orbitals, in x2c-TZVPPall, plus MP2's change on going to x2c-QZVPPall with added diffuse functions. Hf to Hg instead have cc-pwCVTZ-PP and cc-pwCVQZ-PP, with core potentials. The valence is correlated, with any shells just under it, and the rest is frozen. It isn't extrapolated to a complete basis.", "thermal_terms": "An ideal gas at 1 bar, of rigid rotors with PBE0-D3(BJ)'s unscaled harmonic vibrations. The entropy of modes under about 100 cm⁻¹ is damped by Grimme's formula. Only one conformer counts, so entropies and free energies of floppy molecules are rough. All the methods share these terms, and the spin–orbit shift.", "charges_and_bond_orders": "Intrinsic charges and spin populations come from the DFT code's own form of intrinsic atomic orbitals, and bond orders are Wiberg–Mayer indices in similar orbitals.", "spin_orbit_coupling": "Only degenerate radicals' first-order lowering is counted, from their PBE0 orbitals, or for a free atom from the DFT code's built-in PBE atom."}, "check_against_measurements": "This kind of step is unchecked, as the check had no such case. On 16 measured enthalpies of reductive elimination (of H2, CH4, SiH4 or a halogen, mostly from groups 13 and 14), ωB97M-V is off by a mean of 11 kJ/mol (3.7%), and passes the marks that were set beforehand.", "check_of_the_search": "Of 139 random reactions that were searched again, with 2.5 times the effort and other random starts, 0 of 263 species and 2 of 32 saddles came out over 4 kJ/mol lower. The largest fall in a barrier was 41 kJ/mol (13%). The reaction enthalpies moved by a mean of 0.1 kJ/mol (0.04%). That leaves out 1 whose repeat hadn't ended.", "products_less_reactants": {"enthalpy_at_298_K_kJ_per_mol": {"ωB97M-V": 87.5, "PBE0-D3(BJ)": 104.6, "r²SCAN-D4": 103.2, "ωB97M(2)": 92.7, "CCSD(T)": 93.0}, "agreement": "The 5 values agree on its sign. They span 17 kJ/mol, or 20% of ωB97M-V's.", "its_parts_kJ_per_mol": {"ωB97M-V electronic energy": 101.9, "spin–orbit shift": 0.0, "PBE0-D3(BJ) zero-point energy": -14.8, "heating to 298 K": 0.4}, "PBE0-D3(BJ)_entropy_at_298_K_J_per_mol_K": 196, "ωB97M-V_Gibbs_energy_at_1_bar_kJ_per_mol": {"298 K": 29, "500 K": -12, "700 K": -53}, "D3(BJ)_dispersion's_part_of_PBE0's_value_kJ_per_mol": 28.7}, "barrier": {"path": "One step, in the reactant's spin, in which a hydrogen moves from the ligand's β carbon to the centre, through a four-membered ring. No other mechanism was searched, and one may be faster.", "search": "It's the lowest found in 32 tries with the learned potential OrbMol-v2, refined in PBE0-D3(BJ). Only the potential's own saddle, which lies close by, was followed downhill to both sides.", "check_against_measurements": "This reaction counts as unchecked, as the check had too few cases like it. A check on 9 measured activation energies (of β-hydride elimination from alkyls of B, Al and Ga, and of the decay of SiH4, Si2H6 and GeH4) missed its marks, as only 5 gave a saddle in PBE0. With ωB97M-V added for such saddles, 9 of the same cases give one, and ωB97M-V is off by a mean of 10 kJ/mol (6.3%), and most on Si2H6, whose saddle lies under its products. Its changes between like molecules are 83% off, and too few are clear for a verdict.", "notes": ["In enthalpy the saddle lies below the separate products, so parting those takes more than this barrier."], "from_the_separate_reactants_to_the_saddle_without_tunnelling": {"enthalpy_at_298_K_kJ_per_mol": {"ωB97M-V": 69.4, "PBE0-D3(BJ)": 71.6, "r²SCAN-D4": 65.1, "ωB97M(2)": 71.7, "CCSD(T)": 68.7}, "agreement": "The 5 values agree on its sign. They span 7 kJ/mol, or 9% of ωB97M-V's.", "its_parts_kJ_per_mol": {"ωB97M-V electronic energy": 79.8, "spin–orbit shift": 0.0, "PBE0-D3(BJ) zero-point energy": -8.0, "heating to 298 K": -2.4}, "PBE0-D3(BJ)_entropy_at_298_K_J_per_mol_K": -2, "ωB97M-V_Gibbs_energy_at_1_bar_kJ_per_mol": {"298 K": 70, "500 K": 70, "700 K": 70}, "D3(BJ)_dispersion's_part_of_PBE0's_value_kJ_per_mol": -1.4}, "saddle_in_PBE0-D3(BJ)": {"imaginary_wavenumber_cm⁻¹": 473, "breaking": [{"bond": "C–H", "length_Å": 1.819, "order": 0.28}, {"bond": "Sc–C", "length_Å": 2.436, "order": 0.28}], "forming": [{"bond": "Sc–H", "length_Å": 1.883, "order": 0.53}], "moving_hydrogen's_intrinsic_charge_e": -0.26, "centre's_intrinsic_charge_e": 1.09, "atoms_Å": "Sc 0.000 0.000 0.000; C -0.435 1.487 2.300; C -1.366 0.512 1.606; C -2.800 0.974 1.590; C -1.208 -0.885 2.170; H -0.645 2.516 2.001; H -0.495 1.434 3.399; H 0.631 1.312 2.067; H -3.442 0.274 1.047; H -3.227 1.078 2.601; H -2.898 1.949 1.104; H -1.168 -0.921 3.270; H -0.257 -1.383 1.873; H -2.007 -1.548 1.835; C -0.113 -1.222 -2.774; C -1.105 -0.889 -1.674; C -1.630 0.523 -1.866; C -2.214 -1.910 -1.589; H 0.286 -2.235 -2.668; H -0.569 -1.156 -3.776; H 0.744 -0.533 -2.794; H -2.546 0.704 -1.301; H -0.899 1.314 -1.550; H -1.815 0.787 -2.916; H -2.795 -1.984 -2.523; H -1.820 -2.911 -1.385; H -2.925 -1.673 -0.792; C 2.537 -0.710 2.111; C 2.230 -0.744 0.639; C 2.521 0.322 -0.175; C 1.749 -2.038 0.052; H 1.718 -1.063 2.742; H 2.794 0.298 2.438; H 3.397 -1.355 2.326; H 1.115 1.416 -0.545; H 2.616 0.187 -1.246; H 3.029 1.191 0.220; H 2.006 -2.882 0.693; H 2.154 -2.215 -0.945; H 0.639 -2.130 -0.082"}}, "rates": {"method": "Transition-state theory for this one path, with no tunnelling or recrossing. It's capped where the step or its reverse would outrun the collisions of hard spheres 5 Å across. It's the forward rate alone, in the high-pressure limit, so a small molecule at a reactor's pressure can be far slower, and a surface far faster. The rates aren't checked against measurements, and an error of 10 kJ/mol changes one 8-fold at 300 °C. The methods share their entropies, whose error can be tenfold too, and isn't in the spread.", "200 °C": {"log10_of_the_rate_per_s": {"ωB97M-V": 5.3, "PBE0-D3(BJ)": 5.0, "r²SCAN-D4": 5.8, "ωB97M(2)": 5.0, "CCSD(T)": 5.4}, "spread_across_methods_in_powers_of_ten": 0.7, "in_ωB97M-V": {"set_by": "the saddle", "ΔH_kJ_per_mol": 69, "log10_of_the_prefactor_of_exp(−ΔH/RT)_per_s": 12.9}}, "300 °C": {"log10_of_the_rate_per_s": {"ωB97M-V": 6.7, "PBE0-D3(BJ)": 6.5, "r²SCAN-D4": 7.1, "ωB97M(2)": 6.5, "CCSD(T)": 6.8}, "spread_across_methods_in_powers_of_ten": 0.6, "in_ωB97M-V": {"set_by": "the saddle", "ΔH_kJ_per_mol": 68, "log10_of_the_prefactor_of_exp(−ΔH/RT)_per_s": 12.9}}, "400 °C": {"log10_of_the_rate_per_s": {"ωB97M-V": 7.7, "PBE0-D3(BJ)": 7.6, "r²SCAN-D4": 8.1, "ωB97M(2)": 7.5, "CCSD(T)": 7.8}, "spread_across_methods_in_powers_of_ten": 0.5, "in_ωB97M-V": {"set_by": "the saddle", "ΔH_kJ_per_mol": 68, "log10_of_the_prefactor_of_exp(−ΔH/RT)_per_s": 13.0}}}, "species": [{"species": "Sc(tBu)3", "name": "tris(tert-butyl)scandium", "formula": "C12H27Sc", "spin": "singlet", "starts_relaxed": {"by the learned potential": 32, "by DFT, until clearly higher": 2}, "in_PBE0-D3(BJ)": {"bonds_to_the_centre": [{"ligand": "tBu", "count": 3, "distances_Å": {"Sc–C": 2.167}, "bond_order": 0.65, "relaxed_force_constant_N_per_m": 176, "ligand's_intrinsic_charge_e": -0.39}], "angles_degrees": {"C–Sc–C": [120]}, "centre's_charge_e": {"intrinsic": 1.16, "Bader": 1.76}, "dipole_moment_D": 0.0, "highest_filled_level_eV": -5.14, "orbital_gap_eV": 4.42, "zero_point_energy_kJ_per_mol": 933.3, "entropy_at_298_K_J_per_mol_K": 592, "strongest_harmonic_infrared_bands_[cm⁻¹,km/mol]": [[512, 131], [2857, 189], [2956, 400], [2974, 669], [3091, 201]], "atoms_Å": "Sc 0.000 0.000 0.000; C -0.524 1.855 1.799; C -1.462 0.723 1.427; C -2.909 1.139 1.393; C -1.212 -0.502 2.285; H -0.802 2.786 1.299; H -0.474 2.060 2.879; H 0.540 1.647 1.540; H -3.551 0.322 1.052; H -3.290 1.454 2.378; H -3.067 1.979 0.710; H -1.159 -0.291 3.365; H -0.230 -0.988 2.083; H -1.985 -1.260 2.135; C 0.126 -0.731 -3.339; C -0.554 -0.269 -2.078; C -0.999 1.179 -2.135; C -1.691 -1.175 -1.647; H 0.499 -1.755 -3.240; H -0.539 -0.718 -4.218; H 0.985 -0.100 -3.584; H -1.222 1.611 -1.132; H -0.238 1.813 -2.598; H -1.941 1.339 -2.682; H -2.631 -1.009 -2.196; H -1.427 -2.230 -1.759; H -1.997 -1.024 -0.586; C 2.783 -0.407 1.945; C 2.017 -0.453 0.650; C 2.557 0.501 -0.398; C 1.871 -1.856 0.092; H 2.326 -1.051 2.703; H 2.809 0.605 2.359; H 3.830 -0.734 1.839; H 1.840 0.695 -1.228; H 3.447 0.128 -0.928; H 2.816 1.469 0.038; H 2.763 -2.223 -0.439; H 1.073 -1.941 -0.681; H 1.636 -2.577 0.880"}}, {"species": "ScH(tBu)2", "name": "bis(tert-butyl)hydridoscandium", "formula": "C8H19Sc", "spin": "singlet", "starts_relaxed": {"by the learned potential": 32, "by DFT, until clearly higher": 3}, "in_PBE0-D3(BJ)": {"bonds_to_the_centre": [{"ligand": "H", "count": 1, "distances_Å": {"Sc–H": 1.865}, "bond_order": 0.74, "relaxed_force_constant_N_per_m": 122, "ligand's_intrinsic_charge_e": -0.45}, {"ligand": "tBu", "count": 1, "distances_Å": {"Sc–C": 2.141}, "bond_order": 0.68, "relaxed_force_constant_N_per_m": 186, "ligand's_intrinsic_charge_e": -0.36}, {"ligand": "tBu", "count": 1, "distances_Å": {"Sc–C": 2.166}, "bond_order": 0.69, "relaxed_force_constant_N_per_m": 169, "ligand's_intrinsic_charge_e": -0.38}], "angles_degrees": {"C–Sc–C": [121], "C–Sc–H": [119]}, "centre's_charge_e": {"intrinsic": 1.2, "Bader": 1.81}, "dipole_moment_D": 1.8, "highest_filled_level_eV": -5.67, "orbital_gap_eV": 4.59, "zero_point_energy_kJ_per_mol": 635.2, "entropy_at_298_K_J_per_mol_K": 498, "strongest_harmonic_infrared_bands_[cm⁻¹,km/mol]": [[582, 239], [1465, 397], [2958, 278], [2989, 178], [3094, 102]], "atoms_Å": "Sc 0.000 0.000 0.000; H 1.548 0.920 -0.483; C -2.808 0.567 1.767; C -1.475 0.980 1.203; C -1.560 2.059 0.140; C -0.441 1.348 2.250; H -2.703 -0.263 2.471; H -3.491 0.237 0.979; H -3.314 1.382 2.307; H -0.623 2.157 -0.461; H -1.684 3.075 0.541; H -2.381 1.875 -0.560; H -0.566 2.361 2.660; H 0.597 1.368 1.845; H -0.450 0.647 3.088; C 0.618 -2.599 -1.717; C -0.227 -2.075 -0.576; C -1.594 -2.723 -0.519; C 0.505 -2.244 0.755; H 0.828 -3.677 -1.622; H 0.113 -2.458 -2.676; H 1.587 -2.093 -1.784; H -2.142 -2.567 -1.451; H -1.535 -3.813 -0.364; H -2.212 -2.322 0.292; H 0.735 -3.284 1.016; H -0.084 -1.855 1.608; H 1.488 -1.730 0.763"}}, {"species": "Me2C=CH2", "name": "isobutene", "formula": "C4H8", "smiles": "C=C(C)C", "spin": "singlet"}], "run_times": ["search over shapes, conformers and spins, with the learned potential OrbMol-v2, 3 runs (12 to 40 atoms): 18 to 202 s each on 4 vCPUs (AMD EPYC, Intel Xeon).", "PBE0-D3(BJ) relaxations and vibrations, in the DFT code, 2 runs (28 to 40 atoms): 325 to 800 s each on 16 vCPUs (AMD EPYC).", "single points in four functionals, with PBE0's charges and bond orders, in the DFT code, 3 runs (28 to 40 atoms): 127 to 455 s each on 16 vCPUs (AMD EPYC).", "PBE0-D3(BJ) relaxations and vibrations, in the DFT code (12 atoms): 16 s on 4 vCPUs (AMD EPYC).", "single points in four functionals, with PBE0's charges and bond orders, in the DFT code (12 atoms): 53 s on 4 vCPUs (AMD EPYC).", "CCSD(T) in a triple-zeta basis, and MP2 in a quadruple-zeta one, in the DFT code, 3 runs (28 to 40 atoms): 33 to 103 s each on one H200.", "CCSD(T) in a triple-zeta basis, and MP2 in a quadruple-zeta one, in the DFT code (12 atoms): 16 s on 8 vCPUs (AMD EPYC).", "search for the saddle point, with the learned potential OrbMol-v2 (40 atoms): 2,064 s on 4 vCPUs (AMD EPYC).", "PBE0-D3(BJ) saddle search and vibrations, in the DFT code (40 atoms): 347 s on 16 vCPUs (AMD EPYC)."]}